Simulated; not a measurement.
{"formula": "Li2NiO3", "space_group": "C2/m", "property": "dielectric response", "method": {"name": "r²SCAN+U (U = 2.4 eV on Ni) perturbation theory, at 0 K", "program": "dft", "known_error": "In our tests against measurements, in r²SCAN without a U, electronic permittivities over 5, in transition metals' compounds, were typically 16% too high (12 crystals), and static ones under 20 in those compounds were 13% off (10, mostly measured at room temperature)."}, "notes": ["The indices and the reflectance, at normal incidence, hold well below the gap and above the vibrations, and the polarisability is by Clausius and Mossotti's relation. A single permittivity is a mean over directions, and the single index and the reflectance follow from the mean electronic permittivity. The principal indices are listed lowest first, and the birefringence is their spread.", "Tensors have x along a and y in the plane of a and b, and a Born tensor is that of the atom at its site's listed position, with a row for each direction of the field. An element's sites are numbered in the structure's order.", "The listed frequencies are harmonic, at Γ and transverse, with each degenerate set given once. Stability away from Γ wasn't calculated.", "The remaining notes are on the crystal's structure and ground state.", "In a compound of low-spin Fe, Co or Ni without moments, the gap in r²SCAN+U can be too wide as well as too narrow."], "caution": "Some of these results are doubtful; see the notes after them.", "structure": {"cell": {"a": 4.838, "b": 8.369, "c": 4.943, "beta": 109.28}, "sites": [["Li", "2a", 0, 0, 0], ["Li", "2d", 0, 0.5, 0.5], ["Li", "4g", 0, 0.3374, 0], ["Ni", "4h", 0, 0.1669, 0.5], ["O", "4i", 0.2185, 0, 0.725], ["O", "8j", 0.2469, 0.1787, 0.2781]], "relaxed_in": "r²SCAN+U (U = 2.4 eV on Ni)", "starting_structure": "a calculated one from the Materials Project"}, "values": {"static_permittivity": 15.8, "electronic_permittivity": 6.59, "ionic_permittivity": 9.21, "refractive_index": 2.57, "principal_refractive_indices": [2.156, 2.734, 2.767], "birefringence": 0.611, "reflectance_below_the_gap": 0.193, "electronic_polarisability_Å3_per_formula_unit": 7.34, "static_permittivity_tensor": [[19.4, 0, -0.8], [0, 16.1, 0], [-0.8, 0, 12.0]], "electronic_permittivity_tensor": [[7.66, 0, -0.04], [0, 7.47, 0], [-0.04, 0, 4.65]], "born_charges_e": [{"site": "Li1", "mean": 1.36, "tensor": [[0.66, 0, 0.26], [0, 1.67, 0], [0.11, 0, 1.73]]}, {"site": "Li2", "mean": 1.07, "tensor": [[1.41, 0, 0.02], [0, 1.42, 0], [-0.02, 0, 0.37]]}, {"site": "Li3", "mean": 1.35, "tensor": [[1.43, 0, -0.1], [0, 0.9, 0], [-0.05, 0, 1.73]]}, {"site": "Ni", "mean": 2.26, "tensor": [[3.0, 0, -0.01], [0, 2.94, 0], [0, 0, 0.85]]}, {"site": "O1", "mean": -1.67, "tensor": [[-1.31, 0, -0.85], [0, -2.4, 0], [-0.41, 0, -1.29]]}, {"site": "O2", "mean": -1.58, "tensor": [[-2.08, -0.5, 0.42], [-0.4, -1.49, -0.68], [0.2, -0.34, -1.17]]}], "infrared_active_frequencies_cm-1": [218, 266, 282, 344, 371, 389, 422, 439, 442, 486, 488, 517, 545, 548, 568, 571, 591, 651], "permittivity_that_each_adds": [2.59, 1.68, 1.49, 0.1, 0.0, 0.04, 0.04, 0.11, 0.54, 0.34, 0.58, 0.19, 0.04, 0.01, 0.6, 0.67, 0.1, 0.08], "other_optical_frequencies_cm-1": [288, 316, 357, 361, 401, 404, 420, 445, 478, 525, 527, 531, 587, 589, 624], "highest_polar_longitudinal_frequency_cm-1": 697}, "ground_state": {"method": "r²SCAN+U", "program": "dft", "energy_above_hull_meV_per_atom": 0, "magnetic_order": "none"}, "notes_on_the_results": {"notes": ["The k-mesh may be coarse for the vibrations. It wasn't refined further, since a small error in their forces would change the static permittivity by under 4%.", "Of the 9.21 that the ions add to the mean permittivity, 2.59 comes from the vibration at 218 cm⁻¹ (kinetic energy 91% Li), 1.68 from that at 266 cm⁻¹ (91% Li) and 1.49 from that at 282 cm⁻¹ (69% Li and 25% O). The polar vibrations' mean frequency, weighted by what each adds and taken over inverse squares, is 288 cm⁻¹.", "The lowest optical vibration's kinetic energy is 91% Li, and the highest one's 50% O and 41% Ni.", "The structure's symmetry forbids piezoelectricity."]}, "run_times": {"this_property": ["r²SCAN+U DFPT Γ-point phonons, permittivity and Born charges with their ground state (12 atoms, 180 k-points, further k-points of its own for the field's response): 31 s on 16 vCPUs (AMD EPYC)."]}}